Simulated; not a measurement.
{"material": "amorphous Si₅₉Ge₃₂B₉ oxide", "family": "silicate glasses and oxynitrides", "design": {"base": "Si", "second": "B", "second_percent": 9, "third": "Ge", "third_percent": 32, "fourth": null, "fourth_percent": 0, "nitrogen": 0}, "nominal_atomic_percent": {"B": 3.05, "Ge": 10.83, "O": 66.16, "Si": 19.97}, "method": "One cell of this glass, which learned potentials quenched from the melt and DFT then relaxed. One cell's values scatter about the glass's. Springs kept the hot anions from pairing. So fast a quench leaves more disorder than a real glass has, and the composition may really crystallise or unmix. VASP then calculated the cells in r²SCAN+rVV10 at one k-point, without spin. A cell counts as relaxed if no force is over 0.15 eV/Å. A learned potential proposes how the ions follow a strain or a field, and directions in which it slides are pinned. That can leave one cell's modulus a fifth too high. The moduli are Voigt's averages, an upper bound. Neighbours are counted within 1.32 times the cation's usual distance to its three nearest anions, and their means are over the cations. The mean bond length averages each kind of bond's median. The formation energy is from the elements' crystals and molecules, whose runs had their own cutoff and k-meshes, with no correction. The electrons' responses are plain r²SCAN's. The spectrum is of independent electrons on a finer mesh, with the empty bands raised by HSE06's shift. Tauc's line is fitted where α is 30,000 to 200,000 per cm, and no gap is given where it ends well below the cells' lowest transitions. The index is at 633 nm, from ε∞ in a finite field, with that spectrum's dispersion.", "check_against_measurements": {"summary": "Against measurements on dense films and bulk glasses of oxides and oxynitrides, this method's mean error, and its root-mean-square error in a change, were: density 1% low and 5% (45 cases); Young's modulus 18% low and 21% (29 cases); index 1% high and 3% (34 cases); dielectric constant κ 3% low and 37% (76 cases); Tauc gap 13% low and 23% (31 cases, and 1 with no value). Over amorphous materials of all sorts, they were 1% high and 2% for 50 bond lengths, and 1% high and 13% for 53 coordination numbers. No formation energy or thermal conductivity was compared.", "properties": {"density": {"bar": "met", "least_change_taken_as_resolved": "12%"}, "Young's modulus": {"bar": "missed, with an error in a change of 21% (23% among films), against a bar of 11% and 64% for predicting no change", "least_change_taken_as_resolved": "26%"}, "refractive index": {"bar": "missed, with an error in a change of 4.1% among films, against a bar of 3.5% and 19% for predicting no change", "least_change_taken_as_resolved": "7%"}, "dielectric constant κ": {"bar": "missed, with an error in a change of 37% (45% among films), against a bar of 15% and 90% for predicting no change", "least_change_taken_as_resolved": "57%"}, "Tauc gap": {"bar": "missed, with an error in a change of 23%, against a bar of 9% and 39% for predicting no change", "least_change_taken_as_resolved": "26%"}, "mean bond length": {"bar": "missed, with an error in a change of 2.7% among films, against a bar of 2% and 22% for predicting no change", "least_change_taken_as_resolved": "4%"}, "mean coordination number": {"bar": "missed, with an error in a change of 13% (15% among films), against a bar of 10% and 69% for predicting no change", "least_change_taken_as_resolved": "17%"}}}, "atoms_in_the_cell": {"B": 4, "Ge": 10, "O": 66, "Si": 20}, "density_g_per_cm3": 2.759, "youngs_modulus_gpa": 53.635, "mean_coordination": 3.853, "mean_bond_length_angstrom": 1.633, "formation_energy_ev_per_atom": -2.527, "static_dielectric_constant": 4.41, "refractive_index": 1.537, "tauc_gap_ev": 5.703, "bulk_modulus_gpa": 30.077, "shear_modulus_gpa": 22.296, "electronic_dielectric_constant": 2.331, "hse06_gap_between_levels_at_gamma_ev": 5.038, "failures": [], "structure_from_the_learned_potential": {"cubic_cell_side_angstrom": 11.347, "positions_angstrom": {"B": [[0.19, 5.134, 6.645], [2.166, 7.258, 0.737], [5.774, 7.59, 4.097], [3.817, 5.574, 1.706]], "Ge": [[4.39, 0.035, 0.937], [8.617, 2.254, 5.88], [10.191, 1.963, 3.247], [5.118, 1.096, 8.023], [2.755, 10.817, 3.573], [9.048, 6.628, 6.689], [9.39, 9.43, 5.282], [9.292, 7.853, 9.668], [7.092, 7.139, 2.365], [9.532, 2.046, 8.272]], "O": [[3.695, 1.565, 7.15], [2.15, 8.578, 0.398], [0.364, 2.742, 3.613], [5.873, 11.266, 6.981], [3.18, 0.785, 4.643], [8.137, 5.011, 10.42], [8.377, 0.236, 10.877], [10.436, 0.795, 1.954], [9.313, 1.258, 4.621], [4.068, 10.581, 2.476], [7.483, 1.006, 1.84], [2.568, 4.148, 4.488], [6.388, 8.746, 7.157], [10.653, 6.88, 10.097], [9.869, 3.322, 9.376], [3.349, 6.669, 1.038], [7.968, 1.675, 7.457], [8.796, 7.55, 2.222], [1.921, 9.598, 9.321], [4.643, 3.121, 3.304], [7.328, 3.321, 5.391], [5.758, 5.819, 9.858], [4.984, 7.897, 5.163], [1.496, 2.337, 5.975], [5.123, 4.726, 5.323], [5.915, 10.811, 0.369], [10.021, 0.487, 8.87], [3.255, 10.914, 11.075], [10.441, 5.721, 7.202], [7.605, 5.711, 6.406], [5.468, 1.587, 9.534], [4.35, 1.764, 1.073], [3.759, 8.856, 7.428], [7.777, 7.562, 10.489], [8.319, 10.344, 6.284], [2.183, 9.515, 4.612], [6.648, 6.489, 3.978], [1.356, 11.21, 2.627], [3.576, 4.768, 8.763], [9.803, 9.48, 9.99], [8.876, 7.771, 7.985], [10.115, 2.732, 6.75], [8.077, 9.777, 1.276], [1.718, 11.166, 6.616], [5.896, 8.361, 2.941], [5.967, 4.195, 7.674], [7.662, 10.383, 8.776], [1.22, 5.047, 9.973], [0.996, 6.528, 0.781], [9.375, 7.678, 5.336], [0.678, 10.769, 0.127], [4.096, 4.399, 1.055], [10.504, 4.682, 0.188], [11.009, 10.04, 5.384], [1.369, 5.063, 7.338], [8.929, 3.077, 2.735], [4.048, 5.691, 3.061], [10.682, 9.496, 1.935], [1.22, 8.622, 6.962], [4.964, 6.567, 7.471], [8.781, 9.791, 3.715], [0.154, 4.619, 5.384], [2.335, 7.077, 8.797], [6.49, 3.387, 1.516], [8.662, 2.748, 0.228], [6.589, 6.201, 0.992]], "Si": [[7.868, 2.564, 1.61], [9.144, 9.149, 2.288], [8.977, 10.818, 9.607], [9.294, 3.945, 10.747], [1.976, 9.948, 10.905], [1.158, 3.454, 4.857], [7.045, 6.141, 10.774], [1.181, 9.821, 5.873], [0.12, 10.902, 1.651], [7.073, 10.196, 7.3], [7.434, 11.148, 0.758], [6.516, 4.522, 6.154], [0.168, 5.802, 10.948], [5.076, 5.307, 8.481], [2.543, 1.12, 6.105], [4.898, 3.127, 1.705], [2.12, 5.471, 8.709], [2.325, 8.55, 8.156], [5.004, 8.014, 6.788], [4.111, 4.422, 4.1]]}}, "structure_relaxed_by_dft": {"cubic_cell_side_angstrom": 11.284, "positions_angstrom": {"B": [[0.161, 5.072, 6.636], [2.145, 7.272, 0.755], [5.758, 7.541, 4.077], [3.804, 5.589, 1.68]], "Ge": [[4.367, 0.043, 0.867], [8.565, 2.218, 5.854], [10.113, 1.955, 3.221], [5.119, 1.136, 8.038], [2.755, 10.775, 3.536], [8.993, 6.597, 6.655], [9.331, 9.389, 5.238], [9.256, 7.812, 9.629], [7.089, 7.082, 2.351], [9.517, 2.037, 8.235]], "O": [[3.684, 1.576, 7.155], [2.1, 8.59, 0.418], [0.351, 2.731, 3.578], [5.833, 11.205, 7.001], [3.201, 0.781, 4.631], [8.115, 4.996, 10.317], [8.373, 0.256, 10.811], [10.35, 0.8, 1.919], [9.237, 1.216, 4.582], [4.05, 10.53, 2.415], [7.424, 0.99, 1.828], [2.536, 4.156, 4.462], [6.343, 8.677, 7.159], [10.604, 6.817, 10.052], [9.878, 3.311, 9.337], [3.343, 6.695, 1.026], [7.925, 1.673, 7.449], [8.796, 7.477, 2.186], [1.85, 9.523, 9.238], [4.584, 3.112, 3.26], [7.293, 3.305, 5.357], [5.719, 5.783, 9.806], [4.961, 7.844, 5.138], [1.49, 2.317, 5.94], [5.085, 4.703, 5.295], [5.893, 10.739, 0.316], [10.029, 0.47, 8.8], [3.245, 10.86, 10.927], [10.353, 5.662, 7.198], [7.529, 5.697, 6.42], [5.483, 1.614, 9.557], [4.282, 1.768, 1.021], [3.711, 8.785, 7.384], [7.731, 7.536, 10.441], [8.237, 10.297, 6.224], [2.167, 9.457, 4.551], [6.647, 6.44, 3.967], [1.35, 11.208, 2.609], [3.543, 4.694, 8.749], [9.811, 9.423, 9.968], [8.856, 7.763, 7.94], [10.079, 2.704, 6.694], [8.052, 9.701, 1.231], [1.737, 11.082, 6.588], [5.888, 8.31, 2.914], [5.916, 4.123, 7.64], [7.671, 10.295, 8.742], [1.225, 4.988, 9.999], [0.984, 6.525, 0.827], [9.331, 7.632, 5.294], [0.669, 10.78, 0.093], [4.05, 4.41, 1.019], [10.43, 4.658, 0.258], [10.94, 10.03, 5.345], [1.327, 4.954, 7.347], [8.849, 3.08, 2.727], [4.04, 5.69, 3.038], [10.662, 9.444, 1.908], [1.181, 8.535, 6.883], [4.907, 6.495, 7.427], [8.726, 9.726, 3.664], [0.131, 4.6, 5.357], [2.283, 7.001, 8.748], [6.429, 3.376, 1.482], [8.597, 2.732, 0.217], [6.563, 6.131, 0.993]], "Si": [[7.8, 2.552, 1.596], [9.123, 9.083, 2.246], [8.987, 10.754, 9.558], [9.256, 3.926, 10.693], [1.937, 9.922, 10.804], [1.138, 3.438, 4.829], [7.011, 6.103, 10.709], [1.173, 9.761, 5.821], [0.125, 10.872, 1.623], [7.032, 10.128, 7.286], [7.407, 11.079, 0.73], [6.472, 4.491, 6.128], [0.167, 5.766, 10.949], [5.032, 5.243, 8.446], [2.551, 1.113, 6.092], [4.838, 3.125, 1.66], [2.085, 5.391, 8.702], [2.271, 8.466, 8.091], [4.965, 7.95, 6.762], [4.077, 4.414, 4.072]]}}, "run_times": ["melt and quench on the learned potential PET-MAD-S 1.6 (with VASP's single points, to correct its pressure), 6 runs (98 to 103 atoms): 6,222 to 13,692 s each on 4 vCPUs (AMD EPYC).", "r²SCAN+rVV10 relaxation in VASP, 6 runs (98 to 103 atoms): 489 to 1,273 s each on 16 vCPUs (AMD EPYC, Intel Xeon).", "r²SCAN response to a field in VASP, 4 runs (98 to 103 atoms): 2,041 to 2,635 s each on 16 vCPUs (AMD EPYC).", "r²SCAN+rVV10 force constants in VASP, 4 runs (98 to 103 atoms): 999 to 2,065 s each on 16 vCPUs (AMD EPYC).", "r²SCAN+rVV10 elastic constants in VASP, 6 runs (98 to 103 atoms): 1,487 to 3,022 s each on 16 vCPUs (AMD EPYC, Intel Xeon).", "HSE06 levels in VASP, 4 runs (98 to 103 atoms): 219 to 275 s each on 16 vCPUs (AMD EPYC).", "r²SCAN optical spectrum in VASP, 4 runs (98 to 103 atoms): 737 to 1,140 s each on 16 vCPUs (AMD EPYC).", "r²SCAN response to a field in VASP (again, by damped steps, as the Born charges had missed their sum rule) (100 atoms): 3,167 s on 16 vCPUs (AMD EPYC)."]}